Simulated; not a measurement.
{"what": "The passage of one Cs atom through hexagonal bilayer SiO₂ with no defect.", "series": ["Metals through hexagonal bilayer SiO₂ with no defect (the metal changes)", "Cs through openings in hexagonal bilayer SiO₂ (the opening changes)", "Cs through sheets with no defect (the sheet changes)"], "method": "Plane-wave PAW DFT in our DFT code, with a smooth cutoff about 540 eV, Gaussian smearing of 0.01 eV, a dipole correction and a search for lower electronic states at each minimum and top. Structures, and every value that names no other method, are from r²SCAN+rVV10 on Γ alone, at its own lattice constant. The values of HSE06+rVV10, rev-vdW-DF2, RPBE are single points at those structures, and not their own minima or saddles. HSE06's rVV10 has our DFT code's own fitted damping. RPBE has no dispersion. The periodic cell is neutral, with one guest, and the sheet free-standing, with no substrate, metal film or field. Energies are static, with no zero-point or thermal terms, and with collinear spin and no spin–orbit coupling.", "search": "The learned potential PET-MAD-S 1.6 proposed the structures: it dropped the atom on up to ten spots of each face (or of one, where they're alike) and put it at 16 random places in the sheet, all within 3.2 Å of the cell's middle, and relaxed 6 ways through, of which 1 had its minima relaxed in DFT. The minima and tops given here were then relaxed in r²SCAN+rVV10, with every atom free and the cell fixed, the tops by a climbing elastic band. The atom was also dropped on any of the usual sites that those lacked in r²SCAN+rVV10 itself. The path is the lowest over all those hops, which may be joined through copies by symmetry. Hops that looked far lower than the highest weren't climbed. No path was tried on which the atom stays behind in place of one of the sheet's, so a lower route may exist.", "lab_check": "The barriers are unchecked, as we found no measured one for a metal's passage through a known opening. Against related measurements, mostly on supported sheets or bulk crystals, r²SCAN+rVV10 missed two of our marks. Taking a top under the free atom's energy plus 0.3 eV as passable, it gave 4 of 5 reported outcomes (3 of them inferred with DFT's help), but not the only one that was blocked, Au at bilayer silica. For K on graphene it gave a binding 46% (0.46 eV) stronger, and a height just over 7% lower, than those on graphite, against marks of 25% and 7%. It met our marks on 6 bond lengths in graphene's holes (1.2% off on average; 4 are EXAFS fits of N-doped carbon powders) and on adatoms' sites and magnetism (5 of 6 right, but not Co's site).", "known_errors": "The search can miss a lower path or minimum. A second one, with other random starts and twice the effort, moved 5 of 58 random cases' barriers by over 0.1 eV: one down by 0.4 eV (53%), and four up by 8 to 14%. Another learned potential led DFT to a barrier over 0.1 eV lower in 2 of 27 (by 4 to 5%), and to such a deeper minimum in 1 of 28 (by 7% of its binding). Cells about twice as large moved 10 barriers by 0.05 eV on average (1.5% of their mean, but 45% of the smallest), and their binding energies by up to 7%, though the cases that depend most on the k-mesh weren't among them. In 4 cases VASP, on the same structures, differed by up to 0.02 eV in the barrier (at most 8%) and up to 0.13 eV in the binding energy (29% of that one).", "definitions": "A minimum counts if the guest has pulled none of the sheet's atoms from its place, or else only where no other was found. A landing is the lowest such one that an atom dropped from that side relaxed into, which can lie within the sheet, or at which the proposed paths stopped at over 2.6 Å from the middle on that side, if the way from there has the same top. A barrier is the path's top over that landing, so it leaves out the energy to get away again afterwards. The binding energy is the free atom's and the empty sheet's, less that of the deepest minimum that counts, which needn't lie on the path. A height is over the sheet's middle plane, as that lies about the atom. The solid metal is bcc Cs.", "empty_sheet": {"cell": "Si28O56", "unstrained_lattice_constant_A": 5.262, "faces_are_alike": true, "widest_straight_channel_radius_to_the_nuclei_A": 2.62, "cell_moment_muB": {"r²SCAN+rVV10": 0.0, "HSE06+rVV10": 0.0, "rev-vdW-DF2": 0.0, "RPBE": 0.0}, "highest_filled_and_lowest_empty_level_from_the_upper_vacuum_eV": {"r²SCAN+rVV10": [-8.43, -2.34], "HSE06+rVV10": [-9.31, -2.25]}}, "free_atom_moment_muB": {"r²SCAN+rVV10": 1.0, "HSE06+rVV10": 1.0, "rev-vdW-DF2": 1.0, "RPBE": 1.0}, "energies": {"barrier_from_above_eV": {"r²SCAN+rVV10": 2.9, "HSE06+rVV10": 2.83, "rev-vdW-DF2": 2.94, "RPBE": 3.58}, "binding_energy_eV": {"r²SCAN+rVV10": 0.72, "HSE06+rVV10": 0.6, "rev-vdW-DF2": 0.85, "RPBE": 0.15}, "top_over_the_free_atom_eV": {"r²SCAN+rVV10": 2.18, "HSE06+rVV10": 2.23, "rev-vdW-DF2": 2.08, "RPBE": 3.43}, "deepest_minimum_over_the_solid_metal_eV": {"r²SCAN+rVV10": 0.05}, "top_over_the_solid_metal_eV": {"r²SCAN+rVV10": 2.95}}, "agreement": {"barrier_from_above": "The 4 functionals span 0.75 eV (26% of r²SCAN+rVV10's value), and agree on the sign.", "binding_energy": "The 4 functionals span 0.70 eV (97% of r²SCAN+rVV10's value), and agree on the sign.", "top_over_the_free_atom": "The 4 functionals span 1.35 eV (62% of r²SCAN+rVV10's value), and agree on the sign."}, "rates": {"about": "log₁₀ of the passages a second of an atom at the upper landing, by Arrhenius's law with an assumed, and not calculated, attempt frequency of 10¹³ per second. It leaves out getting away on the far side, and the atom's leaving by easier ways.", "at_100_C": {"r²SCAN+rVV10": -26.2, "HSE06+rVV10": -25.2, "rev-vdW-DF2": -26.7, "RPBE": -35.4, "spread_in_decades": 10.1}, "at_400_C": {"r²SCAN+rVV10": -8.7, "HSE06+rVV10": -8.2, "rev-vdW-DF2": -9.0, "RPBE": -13.8, "spread_in_decades": 5.6}}, "landing_from_above": {"height_A": 4.11, "nearest_neighbours_A": {"O": [3.24, 3.24, 3.24, 3.24, 3.24, 3.24]}, "guest_hirshfeld_moment_muB": 0.19, "guest_bader_charge_e": 0.78, "largest_move_of_a_sheet_atom_A": 0.05, "cell_moment_muB": {"r²SCAN+rVV10": 1.0, "HSE06+rVV10": 1.0, "rev-vdW-DF2": 0.0, "RPBE": 0.0}, "highest_filled_and_lowest_empty_level_from_the_upper_vacuum_eV": {"r²SCAN+rVV10": [-1.86, -1.72], "HSE06+rVV10": [-1.96, -1.81]}}, "top_of_the_path": {"height_A": 1.91, "nearest_neighbours_A": {"O": [2.73, 2.73, 2.73, 2.73, 2.73, 2.73], "Si": [3.14, 3.14, 3.14, 3.14, 3.14, 3.14]}, "guest_hirshfeld_moment_muB": 0.06, "guest_bader_charge_e": 0.8, "largest_move_of_a_sheet_atom_A": 0.1, "cell_moment_muB": {"r²SCAN+rVV10": 1.0, "HSE06+rVV10": 1.0, "rev-vdW-DF2": 0.77, "RPBE": 0.0}, "highest_filled_and_lowest_empty_level_from_the_upper_vacuum_eV": {"r²SCAN+rVV10": [-2.25, -2.17], "HSE06+rVV10": [-2.33, -2.19]}, "energy_of_bending_the_sheet_alone_eV": 0.68}, "path": {"about": "From above to below, in r²SCAN+rVV10. Energies count from the landing from above, and the images' include the smearing's entropy.", "steps": [{"minimum_eV": 0.0, "height_A": 4.11, "nearest_neighbours_A": {"O": [3.24, 3.24, 3.24, 3.24, 3.24, 3.24]}}, {"hop": "climbed", "top_eV": 2.9, "images_height_A": [4.11, 3.41, 2.76, 1.91, 1.2, 0.56, 0.0], "images_eV": [0.0, 0.48, 1.78, 2.9, 2.29, 1.51, 1.23], "images_cell_moment_muB": [1.0, 1.0, 1.0, 1.0, 1.0, 1.0, 1.0]}, {"minimum_eV": 1.23, "height_A": 0.0, "nearest_neighbours_A": {"O": [3.07, 3.07, 3.07, 3.07, 3.07, 3.07], "Si": [3.48, 3.48, 3.48, 3.48, 3.48, 3.48]}}, {"hop": "a copy of another by symmetry", "top_eV": 2.9, "images_height_A": [-0.0, -0.56, -1.2, -1.91, -2.76, -3.41, -4.11], "images_eV": [1.23, 1.51, 2.29, 2.9, 1.78, 0.48, 0.0], "images_cell_moment_muB": [1.0, 1.0, 1.0, 1.0, 1.0, 1.0, 1.0]}, {"minimum_eV": 0.0, "height_A": -4.11, "nearest_neighbours_A": {"O": [3.24, 3.24, 3.24, 3.24, 3.24, 3.24]}}]}, "structures": {"about": "Cartesian positions in Å, from r²SCAN+rVV10, of the guest and of 24 of the sheet's atoms about its way.", "cell": [[13.155, 4.557, 0.0], [-10.524, 9.114, 0.0], [0.0, 0.0, 18.0]], "empty": ["Si 0.00 3.04 1.61", "O 0.00 3.04 0.00", "Si 0.00 3.04 -1.61", "Si 2.63 1.52 1.61", "O 2.63 1.52 0.00", "Si 2.63 1.52 -1.61", "O 1.32 2.29 2.15", "O 1.31 2.26 -2.15", "O 2.62 0.00 2.15", "O 2.65 0.00 -2.15", "O -1.31 2.27 2.15", "O -1.32 2.29 -2.15", "Si -2.63 -1.52 1.61", "O -2.63 -1.52 0.00", "Si -2.63 -1.52 -1.61", "Si 0.00 -3.04 1.61", "O 0.00 -3.04 0.00", "Si 0.00 -3.04 -1.61", "O -1.31 -2.27 2.15", "O -1.32 -2.29 -2.15", "O -2.64 0.00 2.15", "O -2.62 0.00 -2.15", "O 1.32 -2.29 2.15", "O 1.31 -2.26 -2.15"], "landing_from_above": ["Cs 0.00 0.00 4.10", "Si 0.00 3.04 1.59", "O 0.00 3.03 -0.01", "Si 0.00 3.04 -1.63", "Si 2.64 1.52 1.59", "O 2.62 1.51 -0.01", "Si 2.63 1.52 -1.63", "O 1.30 2.25 2.17", "O 1.33 2.30 -2.16", "O 2.59 0.00 2.17", "O 2.61 0.00 -2.16", "O -1.29 2.25 2.17", "O -1.30 2.26 -2.16", "Si -2.64 -1.52 1.59", "O -2.62 -1.51 -0.01", "Si -2.63 -1.52 -1.63", "Si 0.00 -3.04 1.59", "O 0.00 -3.03 -0.01", "Si 0.00 -3.04 -1.63", "O -1.30 -2.25 2.17", "O -1.30 -2.26 -2.16", "O -2.60 0.00 2.17", "O -2.66 0.00 -2.16", "O 1.30 -2.25 2.17", "O 1.33 -2.30 -2.16"], "top_of_the_path": ["Cs 0.00 0.00 1.91", "Si -0.03 3.13 1.60", "O -0.02 3.04 0.00", "Si -0.01 3.05 -1.62", "Si 2.69 1.59 1.60", "O 2.63 1.54 0.00", "Si 2.63 1.53 -1.62", "O 1.34 2.37 2.13", "O 1.31 2.28 -2.14", "O 2.72 0.02 2.13", "O 2.63 0.01 -2.14", "O -1.38 2.35 2.13", "O -1.32 2.27 -2.14", "Si -2.69 -1.59 1.60", "O -2.63 -1.54 0.00", "Si -2.63 -1.53 -1.62", "Si 0.03 -3.13 1.60", "O 0.02 -3.04 0.00", "Si 0.01 -3.05 -1.62", "O -1.34 -2.37 2.13", "O -1.31 -2.28 -2.14", "O -2.72 -0.02 2.13", "O -2.63 -0.01 -2.14", "O 1.38 -2.35 2.13", "O 1.32 -2.27 -2.14"]}, "run_times": ["relaxation with r²SCAN+rVV10 in our DFT code (12 atoms): 12 s on 8 vCPUs (AMD EPYC).", "starting structures, relaxed by the learned potential PET-MAD-S 1.6 (84 atoms): 62 s on 4 vCPUs (AMD EPYC).", "r²SCAN+rVV10 relaxations in our DFT code, with searches for lower electronic states, 6 runs (84 to 85 atoms): 29 to 227 s each on 16 vCPUs (AMD EPYC, Intel Xeon).", "a search for resting places and paths, by the learned potential PET-MAD-S 1.6 (85 atoms): 992 s on 8 vCPUs (AMD EPYC).", "r²SCAN+rVV10 climbing elastic band in our DFT code, with a search for lower electronic states at its top (85 atoms): 478 s on 16 vCPUs (AMD EPYC).", "single points in our DFT code, with searches for lower electronic states, by r²SCAN+rVV10, rev-vdW-DF2, RPBE, 4 runs (1 to 85 atoms): 60 to 353 s each on 16 vCPUs (AMD EPYC, Intel Xeon).", "HSE06+rVV10 single point in our DFT code, started from r²SCAN+rVV10's, with searches for lower electronic states, 3 runs (1 to 85 atoms): 16 to 41 s each on one H100.", "single points in our DFT code, with searches for lower electronic states, by r²SCAN+rVV10 (84 atoms): 52 s on 16 vCPUs (Intel Xeon).", "HSE06+rVV10 single point in our DFT code, started from r²SCAN+rVV10's, with searches for lower electronic states (84 atoms): 18 s on one H200.", "r²SCAN+rVV10 relaxation of the solid metal in our DFT code (1 atoms): 62 s on 8 vCPUs (Intel Xeon)."]}